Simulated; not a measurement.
{"formula": "Li5VCl8", "space_group": "Cmmm", "property": "altermagnetism and spin splitting", "method": {"name": "r²SCAN+U (U = 1 eV on V)", "program": "dft", "known_error": "Its classing of a given order agreed with a second analysis for all 137 antiferromagnets in our tests, so it is as sure as the calculated order and structure."}, "notes": ["These values belong to the calculated collinear order, which may well not be the real one, and another order would have others.", "The remaining notes are on the crystal's structure and ground state.", "In our tests on five chlorides and bromides, the gap in r²SCAN with a U was up to 1.5 eV too narrow.", "r²SCAN+U can choose the wrong magnetic order, or give one to a crystal that really has none."], "caution": "The crystal's structure or ground state is in some doubt; see the notes after the results.", "structure": {"cell": {"a": 7.199, "b": 10.332, "c": 7.21}, "sites": [["Li", "2a", 0, 0, 0], ["Li", "8m", 0.25, 0.25, 0.2363], ["V", "2d", 0, 0, 0.5], ["Cl", "4i", 0, 0.2438, 0], ["Cl", "4j", 0, 0.2357, 0.5], ["Cl", "8o", 0.2335, 0, 0.2668]], "relaxed_in": "r²SCAN+U (U = 1 eV on V)", "starting_structure": "a calculated one, made by putting other elements into a structure from the Materials Project or the Crystallography Open Database and relaxing it with the learned potential PET-OMat"}, "values": {"is_altermagnet": false, "largest_spin_moment_within_a_sphere_μB": 1.76}, "ground_state": {"method": "r²SCAN+U", "program": "dft", "energy_above_hull_meV_per_atom": 0, "magnetic_order": "antiferromagnetic", "kind_of_order_is_decided_in_this_method": false}, "notes_on_the_results": {"notes": ["In the calculated order, spins are opposed in all of the V–V pairs at 6.30 Å and in half at 7.20 Å. The real crystal's pattern can be another.", "It isn't an altermagnet, since a translation takes one spin's atoms to the other's, which makes the two spins' bands the same at every k-point. None of the orders that were searched is one.", "The remaining notes are on the crystal's structure and ground state.", "The magnetic order is undecided, since the lowest states are too close to rank with confidence.", "The gap depends on the order: in r²SCAN+U and on the same k-points, another state, with a net moment of 2.0 μB per formula unit, has a gap that is 0.14 eV narrower."]}}